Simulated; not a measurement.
{"formula": "SrPd2Ga2", "space_group": "P4/nmm", "property": "relaxed structure and formation energy", "method": {"name": "r²SCAN", "program": "dft", "known_error": "On alloys and other crystals with few anions or none in our tests, it missed measured formation enthalpies by 0.05 eV per atom and volumes by 1.5% on average. Its competing phases and elements may have used any of our builds. Put on one zero, their energies agreed within 0.13 meV per atom in nine of ten, but about one magnetic run in fifty ended in another state."}, "notes": ["A learned potential took the relaxation's first steps, and DFT finished it. No distortion of lower symmetry was looked for, except any that an order of spins or orbitals brings, so the crystal may be unstable against one.", "The hull is built from a list of measured and predicted phases of these elements, in the same method. Most of those were relaxed by a learned potential and then loosely by DFT, which in a few left the potential's cell as it was.", "In our tests the cohesive energies of 22 transition metals missed by 0.4 eV per atom on average, and a compound carries its elements' errors in proportion.", "The states at the Fermi level are averaged over about 0.1 eV.", "A label such as Pd1 counts that element's sites, in the structure's order.", "The formation energy is relative to fcc Sr (ferromagnetic in r²SCAN, unlike the real metal; the moments lower that metal by about 8 meV per Sr atom), fcc Pd (ferromagnetic in r²SCAN, unlike the real metal; the moments lower that metal by about 10 meV per Pd atom) and α-Ga.", "Our list of phases has no other structure of this formula, so none was compared."], "structure": {"origin_choice": 2, "cell": {"a": 4.464, "c": 10.007}, "sites": [["Sr", "2c", 0.25, 0.25, 0.2458], ["Pd", "2a", 0.75, 0.25, 0], ["Pd", "2c", 0.25, 0.25, 0.6269], ["Ga", "2b", 0.75, 0.25, 0.5], ["Ga", "2c", 0.25, 0.25, 0.8804]], "relaxed_in": "r²SCAN", "before_relaxation": {"source": "a calculated one from the Alexandria database", "space_group": "P4/nmm", "origin_choice": 2, "cell": {"a": 4.464, "c": 10.272}, "sites": [["Sr", "2c", 0.25, 0.25, 0.2459], ["Pd", "2a", 0.75, 0.25, 0], ["Pd", "2c", 0.25, 0.25, 0.629], ["Ga", "2b", 0.75, 0.25, 0.5], ["Ga", "2c", 0.25, 0.25, 0.8783]]}}, "values": {"formation_energy_eV_per_atom": -0.751, "energy_above_hull_meV_per_atom": 19, "cohesive_energy_eV_per_atom": 3.89, "band_gap_eV": 0.0, "states_at_fermi_level_per_eV_per_atom": 0.48, "unenhanced_sommerfeld_coefficient_mJ_per_K2_per_mol_of_atoms": 1.13, "density_g_per_cm3": 7.33, "volume_Å3_per_atom": 19.94, "magnetic_order": "none", "dimensions_of_bonding": 3, "is_polar": false, "nearest_neighbours_Å": {"Pd–Ga": 2.53, "Sr–Pd": 3.32}, "neighbours": {"Sr": "8 Pd (4 at 3.32 and 4 at 3.40 Å) and 8 Ga (4 at 3.38 and 4 at 3.40 Å)", "Pd1": "4 Ga at 2.53 Å, 4 Pd at 3.16 Å and 4 Sr at 3.32 Å", "Pd2": "5 Ga (1 at 2.54 and 4 at 2.57 Å) and 4 Sr at 3.40 Å", "Ga1": "4 Pd at 2.57 Å, 4 Ga at 3.16 Å and 4 Sr at 3.38 Å", "Ga2": "5 Pd (4 at 2.53 and 1 at 2.54 Å) and 4 Sr at 3.40 Å"}, "lowest_mixture_of_other_formulas": [{"formula": "SrPd3Ga2", "space_group": "P6/mmm", "share_of_atoms": 0.8, "formation_energy_eV_per_atom": -0.812, "structure_is_from": "OQMD"}, {"formula": "SrGa2", "space_group": "P6/mmm", "share_of_atoms": 0.2, "formation_energy_eV_per_atom": -0.602, "structure_is_from": "the Materials Project"}], "energy_above_that_mixture_meV_per_atom": 19}, "notes_on_the_results": {"notes": ["The relaxed crystal is itself among the listed phases, one from Alexandria.", "No lower state came from starting with parallel or opposed spins."]}, "run_times": {"relaxation_and_ground_state": ["The learned potential PET-MAD, first guess at the structure, which DFT may not use (10 atoms): 11 s on 4 vCPUs (Intel Xeon).", "r²SCAN single point, 11 runs: from 8 s (10 atoms, 75 k-points, spin-polarised) to 30 s (10 atoms, 432 k-points) on 4 vCPUs, summing to 2.7 min.", "r²SCAN single point (20 atoms, 128 k-points, spin-polarised, light settings): 3 s on one H100 GPU.", "r²SCAN single point (20 atoms, 128 k-points, spin-polarised, light settings): 33 s on 16 vCPUs (Intel Xeon).", "r²SCAN relaxation, 2 runs (10 atoms, 5 steps): 14 s (196 k-points) and 24 s (432 k-points) on 4 vCPUs.", "r²SCAN single point with band energies (10 atoms, 256 k-points, bands at 115 k-points): 36 s on 4 vCPUs (Intel Xeon 6975P-C).", "Together these used 25 vCPU-minutes and 3 s of an H100."]}}